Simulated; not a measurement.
{"formula": "Cu2SiSe3", "space_group": "Cc", "property": "elastic stiffness", "method": {"name": "r²SCAN, from the stresses under strains of about 1% with the atoms relaxed, at 0 K", "program": "dft", "known_error": "In our tests of r²SCAN on semiconductors and insulators without moments, the bulk modulus was typically 6% from the measured one (167 crystals), and the shear modulus 4%, mostly too high (57)."}, "notes": ["The constants are the independent ones, in Voigt's notation, with x along a and y in the plane of a and b.", "The first three moduli are a polycrystal's, as Hill's means of Reuss's and Voigt's bounds, and they give the sound speeds and the Debye temperature. The hydrostatic bulk modulus is a single crystal's, in the limit of zero pressure. The minimum conductivity is Cahill's estimate of what vibrations alone would carry in the same solid fully disordered, at high temperature, and isn't the crystal's.", "An elastically stable crystal can still have unstable vibrations.", "The remaining notes are on the crystal's structure and ground state.", "r²SCAN puts Cu's and Ag's filled d levels too high, so such a compound's gap is typically 0.6 to 1.1 eV too narrow, and can close."], "values": {"bulk_modulus_GPa": 71.8, "shear_modulus_GPa": 31.7, "young_modulus_GPa": 82.9, "poisson_ratio": 0.31, "elastically_stable": true, "elastic_constants_GPa": {"C11": 124, "C12": 48.8, "C13": 42.0, "C22": 127, "C23": 44.8, "C33": 124, "C44": 28.1, "C55": 26.0, "C66": 35.1, "C15": 10.7, "C25": -11.4, "C35": -0.8, "C46": -10.1}, "density_g_per_cm3": 5.25, "hydrostatic_bulk_modulus_GPa": 71.8, "bulk_modulus_bounds_GPa": [71.8, 71.8], "shear_modulus_bounds_GPa": [29.5, 33.8], "universal_anisotropy_index": 0.73, "bulk_over_shear_modulus": 2.27, "young_moduli_along_x_y_z_GPa": [91.4, 92.6, 103], "linear_compressibilities_along_x_y_z_per_TPa": [4.69, 4.34, 4.9], "longitudinal_sound_speed_km_per_s": 4.66, "transverse_sound_speed_km_per_s": 2.46, "mean_sound_speed_km_per_s": 2.75, "debye_temperature_K": 298, "minimum_lattice_thermal_conductivity_W_per_m_K": 0.71}, "measured": ["Measured: density 5.15 g/cm³ (β, monoclinic).", "Measured: density 5.237 g/cm³ (β, monoclinic, X-ray density)."], "structure": {"cell": {"a": 6.676, "b": 11.729, "c": 6.681, "beta": 108.48}, "sites": [["Cu", "4a", 0, 0.0869, 0], ["Cu", "4a", 0.0093, 0.2549, 0.5022], ["Si", "4a", 0.0264, 0.4152, 0.0232], ["Se", "4a", 0.383, 0.4153, 0.1219], ["Se", "4a", 0.3877, 0.0786, 0.1438], ["Se", "4a", 0.388, 0.2417, 0.6259]], "relaxed_in": "r²SCAN", "starting_structure": "a calculated one from the Materials Project"}, "ground_state": {"method": "r²SCAN", "program": "dft", "energy_above_hull_meV_per_atom": 19, "magnetic_order": "none"}, "run_times": {"this_property": ["r²SCAN relaxation in a fixed cell for the elastic constants, 9 runs (12 atoms, 6×6×6 k-mesh): from 52 s (4 steps) to 3.2 min (5 steps) on 16 vCPUs (AMD EPYC), summing to 17 min."]}}